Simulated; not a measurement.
{"formula": "Sr11Re4O24", "space_group": "I4_1/a", "property": "magnetic ground state among collinear orders", "method": {"name": "r²SCAN", "program": "dft", "known_error": "On insulators without a U in our tests, it told rightly whether a magnet has a net moment or is an antiferromagnet in 124 of 135, missed measured ordered moments by 0.4 μB on average, and gave an order to 9 of 22 that really have none. Its competing phases and elements may have used any of our builds. Put on one zero, their energies agreed within 0.13 meV per atom in nine of ten, but about one magnetic run in fifty ended in another state."}, "notes": ["The moments are spins alone, and a site's is that within a sphere whose radius is about 0.4 of its atom's shortest bond. That holds only a third to three quarters of a 4d or 5d ion's spin.", "A label such as Re1 counts that element's sites, in the structure's order.", "The values with spin–orbit coupling rest on a further run, with no atom moved and the spins started along c. All the others leave it out.", "The magnetic orders were compared without spin–orbit coupling, which is strong on Re, and can change which is lowest."], "caution": "Some of these results are doubtful; see the notes after them.", "values": {"magnetic_order": "ferromagnetic", "kind_of_order_is_decided_in_this_method": false, "net_moment_μB_per_formula_unit": 2.0, "magnetisation_T": 0.042, "site_moments_μB": {"Re1": 0.39, "O1": 0.06, "O6": 0.04}, "with_spin_orbit": {"sizes_of_spin_moments_μB": {"Re": {"from": 0.02, "to": 0.36}}, "net_spin_moment_μB_per_formula_unit": 1.87}, "without_it_on_the_same_k_points": {"sizes_of_spin_moments_μB": {"Re": {"from": 0.02, "to": 0.39}}, "net_spin_moment_μB_per_formula_unit": 2.0}, "list_of_orders": [{"order": "parallel spins", "energy_meV_per_magnetic_atom": 0}, {"order": "spins opposed in 1/4 of the Re1–Re1 pairs at 5.78 Å and half at 5.83 Å", "energy_meV_per_magnetic_atom": 0.6}, {"order": "spins opposed in half of the Re1–Re1 pairs at 5.78 Å and all at 5.83 Å", "energy_meV_per_magnetic_atom": 1.7}, {"order": "spins opposed in half of the Re1–Re1 pairs at 5.78 Å and half at 5.83 Å", "energy_meV_per_magnetic_atom": 2.5}, {"order": "spins opposed in all of the Re1–Re1 pairs at 5.78 Å and none at 5.83 Å", "energy_meV_per_magnetic_atom": 6.5}]}, "structure": {"origin_choice": 2, "cell": {"a": 11.651, "c": 16.222}, "sites": [["Sr", "4a", 0, 0.25, 0.125], ["Sr", "8e", 0, 0.25, 0.3638], ["Sr", "16f", 0.0234, 0.0372, 0.7167], ["Sr", "16f", 0.2036, 0.0144, 0.1384], ["Re", "8c", 0, 0, 0], ["Re", "8d", 0, 0, 0.5], ["O", "16f", 0.0123, 0.4713, 0.118], ["O", "16f", 0.079, 0.4233, 0.5844], ["O", "16f", 0.0941, 0.1274, 0.4774], ["O", "16f", 0.1048, 0.4397, 0.4234], ["O", "16f", 0.1109, 0.1144, 0.9948], ["O", "16f", 0.122, 0.3856, 0.9789]], "relaxed_in": "r²SCAN", "starting_structure": "a calculated one from the Materials Project"}, "ground_state": {"method": "r²SCAN", "program": "dft", "energy_above_hull_meV_per_atom": 0}, "notes_on_the_results": {"notes": ["By their coarse meshes of k-points, the list's energies can be several meV off.", "The magnetic order is undecided, since the lowest states are too close to rank with confidence. One of them has opposed spins and no net moment, and the values are for another.", "This is the lowest state found from eight collinear starts. The list's distances and energies, per magnetic atom, are from rougher runs with fewer k-points, on the structure relaxed from parallel spins. With the full k-points, and relaxed only where that promised a gain, the best other state lies 0.5 meV per magnetic atom higher. The list leaves out further states, from +2.5 up. The atoms that count as magnetic here are half of the Re.", "The ground state's band edges weren't searched for again with spin–orbit coupling, so its gap with that may be too wide.", "Without a U, the gap in r²SCAN of a compound with moments on an open d shell can be several times too narrow."]}}